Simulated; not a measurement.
{"formula": "Ba2NiSbO6", "space_group": "Fm-3m", "property": "magnetic ground state among collinear orders", "method": {"name": "r²SCAN+U (U = 2.4 eV on Ni)", "program": "dft", "known_error": "On oxides and halides with a U in our tests, it told rightly whether a magnet has a net moment or is an antiferromagnet in 158 of 184, missed measured ordered moments by 0.3 μB on average, and gave an order to 10 of 11 that really have none. Its competing phases and elements may have used any of our builds. Put on one zero, their energies agreed within 0.13 meV per atom in nine of ten, but about one magnetic run in fifty ended in another state."}, "notes": ["The moments are spins alone, and a site's is that within a sphere whose radius is about 0.4 of its atom's shortest bond.", "The values with spin–orbit coupling rest on a further run, with no atom moved and the spins started along c. All the others leave it out.", "The polarisation is averaged over about 0.1 eV."], "caution": "Some of these results are doubtful; see the notes after them.", "values": {"magnetic_order": "ferromagnetic", "kind_of_order_is_decided_in_this_method": true, "net_moment_μB_per_formula_unit": 1.0, "magnetisation_T": 0.088, "site_moments_μB": {"Ni": 1.52, "O": -0.1}, "spin_polarisation_at_fermi_level_percent": 97, "whole_band_gap_of_the_insulating_spin_eV": 2.43, "with_spin_orbit": {"sizes_of_spin_moments_μB": {"Ni": 1.53}, "net_spin_moment_μB_per_formula_unit": 1.0}, "without_it_on_the_same_k_points": {"sizes_of_spin_moments_μB": {"Ni": 1.53}, "net_spin_moment_μB_per_formula_unit": 1.0}, "list_of_orders": [{"order": "parallel spins", "energy_meV_per_magnetic_atom": 0}, {"order": "spins opposed in 1/4 of the Ni–Ni pairs at 5.73 Å", "energy_meV_per_magnetic_atom": 36}, {"order": "spins opposed in half of the Ni–Ni pairs at 5.73 Å", "energy_meV_per_magnetic_atom": 60}, {"order": "spins opposed in 2/3 of the Ni–Ni pairs at 5.73 Å", "energy_meV_per_magnetic_atom": 72}]}, "structure": {"cell": {"a": 8.101}, "sites": [["Ba", "8c", 0.25, 0.25, 0.25], ["Ni", "4a", 0, 0, 0], ["Sb", "4b", 0.5, 0.5, 0.5], ["O", "24e", 0.2539, 0, 0]], "relaxed_in": "r²SCAN+U (U = 2.4 eV on Ni)", "starting_structure": "a calculated one from the Open Quantum Materials Database"}, "ground_state": {"method": "r²SCAN+U", "program": "dft", "energy_above_hull_meV_per_atom": 66}, "notes_on_the_results": {"notes": ["By their coarse meshes of k-points, the list's energies can be several meV off.", "This is the lowest state found from nine collinear starts. The list's distances and energies, per Ni, are from rougher runs with fewer k-points, on the structure relaxed from parallel spins. With the two compared states relaxed and with the full k-points, the best other state of short period (spins opposed in half of the pairs at 5.73 Å) lies 45 meV per Ni higher. An order that turns over less often, as with two layers up and two down, or unevenly, as with one spin in four, lies closer to parallel spins, at +31 meV per Ni with the full k-points, but isn't counted as the best other state. The list leaves out the state without moments, which lies at +967.", "The electrons with a U may settle in several states, and this is the lowest that a search found in this cell. A run that starts from free atoms' orbitals, with high parallel spins, ends instead in another metallic state. That lies 6 meV per atom above the lowest state that a search of the orbitals finds, with both on a starting guess that a learned potential had relaxed and DFT hadn't.", "It is a half-metal, with its gap in the minority spin.", "The crystal comes out as a metal with its U, which suits insulators: a U favours moments, and an order of charges or orbitals that would open a gap can be missed."]}}